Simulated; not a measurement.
{"reaction": "Mo(iPrCp)2H2 → Mo(iPrCp)2H + H", "what": "Loss of H from dihydridobis(isopropylcyclopentadienyl)molybdenum as a radical, in the gas", "ligands": {"iPrCp": "isopropylcyclopentadienyl"}, "about": "Each species is calculated as one uncharged molecule in vacuum, in its lowest form found, whatever its form in a real solid, liquid or vapour. Molecules are chosen to fill series, and some have never been made.", "series": ["Loss of H from MoH2Z2 as a radical, in the gas"], "method": {"program": "The DFT code, in Gaussian basis sets, with all electrons and scalar relativity (X2C).", "structures": "Shapes, conformers and spins were searched with the learned potential OrbMol-v2. The lowest few of each spin were then relaxed in PBE0-D3(BJ), which also gave the harmonic vibrations. That used x2c-TZVPPall on C and H, and the energies' basis on other atoms.", "energies": "Single points on those structures, each with a search for lower electronic states, in x2c-TZVPPall (quadruple zeta from K on) with added diffuse functions, and with no counterpoise correction. Open shells are unrestricted, and so is a singlet where that lowers it. Each species has the spin that is lowest in ωB97M-V, which is the main method. ωB97M(2) is a double hybrid. Its second-order term can fail badly for a partly filled d shell, above all in the first row.", "thermal_terms": "An ideal gas at 1 bar, of rigid rotors with PBE0-D3(BJ)'s unscaled harmonic vibrations. The entropy of modes under about 100 cm⁻¹ is damped by Grimme's formula. Only one conformer counts, so entropies and free energies of floppy molecules are rough. All the methods share these terms, and the spin–orbit shift.", "charges_and_bond_orders": "Intrinsic charges and spin populations come from the DFT code's own form of intrinsic atomic orbitals, and bond orders are Wiberg–Mayer indices in similar orbitals.", "spin_orbit_coupling": "Its shift is that of self-consistent two-component PBE0, in a triple-zeta basis with spin–orbit core potentials on heavy atoms. A light degenerate radical has its first-order lowering instead, and a free F, Cl or Br atom has its hydride's shift plus that lowering (an atom's from the DFT code's built-in PBE atom)."}, "check_against_measurements": "This reaction counts as unchecked, as the check had too few cases like it. On 30 measured transition metals' bond enthalpies (nearly all to F, Cl or methyl, and none of them to Zr or Hf), ωB97M-V is off by a mean of 18 kJ/mol (4.8%), and passes the marks that were set beforehand.", "check_of_the_search": "Of 139 random reactions that were searched again, with 2.5 times the effort and other random starts, 0 of 263 species and 2 of 32 saddles came out over 4 kJ/mol lower. The largest fall in a barrier was 41 kJ/mol (13%). The reaction enthalpies moved by a mean of 0.1 kJ/mol (0.04%). That leaves out 1 whose repeat hadn't ended.", "products_less_reactants": {"enthalpy_at_298_K_kJ_per_mol": {"ωB97M-V": 276.3, "PBE0-D3(BJ)": 269.2, "r²SCAN-D4": 277.3, "ωB97M(2)": 291.9}, "agreement": "The 4 values agree on its sign. They span 23 kJ/mol, or 8% of ωB97M-V's.", "its_parts_kJ_per_mol": {"ωB97M-V electronic energy": 294.3, "spin–orbit shift": -0.1, "PBE0-D3(BJ) zero-point energy": -24.2, "heating to 298 K": 6.3}, "PBE0-D3(BJ)_entropy_at_298_K_J_per_mol_K": 124, "ωB97M-V_Gibbs_energy_at_1_bar_kJ_per_mol": {"298 K": 239, "500 K": 214, "700 K": 188}, "D3(BJ)_dispersion's_part_of_PBE0's_value_kJ_per_mol": 3.4}, "the_broken_bond_in_PBE0-D3(BJ)": {"ligand": "H", "distances_Å": {"Mo–H": 1.675}, "bond_order": 0.76, "relaxed_force_constant_N_per_m": 213, "ligand's_intrinsic_charge_e": -0.12, "ligand's_Bader_charge_e": -0.26, "electronic_energy_to_part_the_unrelaxed_fragments_kJ_per_mol": 297, "their_relaxation_afterwards_kJ_per_mol": {"the rest": -10, "the ligand": 0}}, "ceilings_on_the_rate": {"method": "A rough ceiling, as no path was searched: the equilibrium constant, times the rate at which the two products would rejoin if every collision of hard spheres 5 Å across did so, and at most kT/h. A barrier to rejoining, a change of spin or the need to line up makes the real rate lower, perhaps by powers of ten. It's the forward rate alone, in the high-pressure limit, so a small molecule at a reactor's pressure can be far slower, and a surface far faster. The rates aren't checked against measurements, and an error of 10 kJ/mol changes one 8-fold at 300 °C. The methods share their entropies, whose error can be tenfold too, and isn't in the spread.", "200 °C": {"log10_of_the_rate_per_s": {"ωB97M-V": -13.4, "PBE0-D3(BJ)": -12.6, "r²SCAN-D4": -13.5, "ωB97M(2)": -15.1}, "spread_across_methods_in_powers_of_ten": 2.5, "in_ωB97M-V": {"set_by": "the products' parting", "ΔH_kJ_per_mol": 279, "log10_of_the_prefactor_of_exp(−ΔH/RT)_per_s": 17.3}}, "300 °C": {"log10_of_the_rate_per_s": {"ωB97M-V": -8.1, "PBE0-D3(BJ)": -7.5, "r²SCAN-D4": -8.2, "ωB97M(2)": -9.5}, "spread_across_methods_in_powers_of_ten": 2.1, "in_ωB97M-V": {"set_by": "the products' parting", "ΔH_kJ_per_mol": 280, "log10_of_the_prefactor_of_exp(−ΔH/RT)_per_s": 17.4}}, "400 °C": {"log10_of_the_rate_per_s": {"ωB97M-V": -4.4, "PBE0-D3(BJ)": -3.8, "r²SCAN-D4": -4.4, "ωB97M(2)": -5.6}, "spread_across_methods_in_powers_of_ten": 1.8, "in_ωB97M-V": {"set_by": "the products' parting", "ΔH_kJ_per_mol": 280, "log10_of_the_prefactor_of_exp(−ΔH/RT)_per_s": 17.4}}}, "species": [{"species": "Mo(iPrCp)2H2", "name": "dihydridobis(isopropylcyclopentadienyl)molybdenum", "formula": "C16H24Mo", "spin": "singlet", "spins_tried": ["singlet", "triplet"], "starts_relaxed": {"by the learned potential": 50, "by DFT, until clearly higher": 3}, "in_PBE0-D3(BJ)": {"bonds_to_the_centre": [{"ligand": "iPrCp", "count": 1, "binds": "by 5 of its 5 possible donor atoms", "distances_Å": {"Mo–C": [2.226, 2.258, 2.271, 2.308, 2.342]}, "sum_of_those_bonds'_orders": 1.71, "ligand's_intrinsic_charge_e": -0.2}, {"ligand": "iPrCp", "count": 1, "binds": "by 5 of its 5 possible donor atoms", "distances_Å": {"Mo–C": [2.224, 2.261, 2.263, 2.314, 2.332]}, "sum_of_those_bonds'_orders": 1.71, "ligand's_intrinsic_charge_e": -0.2}, {"ligand": "H", "count": 2, "distances_Å": {"Mo–H": 1.675}, "bond_order": 0.76, "relaxed_force_constant_N_per_m": 213, "ligand's_intrinsic_charge_e": -0.12}], "angles_degrees": {"H–Mo–H": [76], "H–Mo–iPrCp": [100, 101], "iPrCp–Mo–iPrCp": [153]}, "centre's_charge_e": {"intrinsic": 0.65, "Bader": 1.29}, "dipole_moment_D": 1.0, "highest_filled_level_eV": -4.84, "orbital_gap_eV": 4.55, "zero_point_energy_kJ_per_mol": 930.6, "entropy_at_298_K_J_per_mol_K": 550, "strongest_harmonic_infrared_bands_[cm⁻¹,km/mol]": [[777, 46], [3045, 72], [3119, 48], [3126, 97], [3133, 46]], "atoms_Å": "Mo 0.000 0.000 0.000; C 1.798 -1.098 0.849; C 1.303 -0.306 1.921; C 0.902 -0.804 3.282; C 0.362 -2.226 3.256; C -0.070 0.128 3.988; C 1.390 1.050 1.514; C 1.948 1.122 0.211; C 2.206 -0.219 -0.198; H 1.891 -2.171 0.850; H 1.833 -0.817 3.866; H 0.136 -2.562 4.269; H -0.555 -2.269 2.663; H 1.077 -2.929 2.825; H -0.300 -0.253 4.985; H -0.999 0.203 3.421; H 0.338 1.133 4.105; H 1.079 1.897 2.101; H 2.176 2.023 -0.333; H 2.658 -0.521 -1.129; C -0.947 -1.569 -1.328; C -2.034 -0.844 -0.769; C -3.161 -1.450 0.016; C -3.879 -0.440 0.896; C -4.137 -2.128 -0.944; C -1.915 0.500 -1.198; C -0.772 0.630 -2.029; C -0.175 -0.663 -2.116; H -0.780 -2.628 -1.215; H -2.726 -2.220 0.660; H -3.178 0.068 1.558; H -4.388 0.315 0.291; H -4.638 -0.937 1.503; H -3.636 -2.881 -1.555; H -4.942 -2.617 -0.392; H -4.587 -1.395 -1.618; H -2.582 1.302 -0.929; H -0.453 1.527 -2.533; H 0.694 -0.919 -2.700; H -0.749 1.361 0.626; H -0.923 -0.592 1.259"}}, {"species": "Mo(iPrCp)2H", "name": "hydridobis(isopropylcyclopentadienyl)molybdenum", "formula": "C16H23Mo", "spin": "doublet", "⟨S²⟩_in_ωB97M-V": 0.754, "spins_tried": ["doublet", "quartet"], "starts_relaxed": {"by the learned potential": 54, "by DFT, until clearly higher": 4}, "in_PBE0-D3(BJ)": {"bonds_to_the_centre": [{"ligand": "iPrCp", "count": 1, "binds": "by 5 of its 5 possible donor atoms", "distances_Å": {"Mo–C": [2.226, 2.226, 2.303, 2.305, 2.364]}, "sum_of_those_bonds'_orders": 1.68, "ligand's_intrinsic_charge_e": -0.29}, {"ligand": "iPrCp", "count": 1, "binds": "by 5 of its 5 possible donor atoms", "distances_Å": {"Mo–C": [2.229, 2.231, 2.3, 2.32, 2.338]}, "sum_of_those_bonds'_orders": 1.67, "ligand's_intrinsic_charge_e": -0.29}, {"ligand": "H", "count": 1, "distances_Å": {"Mo–H": 1.677}, "bond_order": 0.77, "relaxed_force_constant_N_per_m": 211, "ligand's_intrinsic_charge_e": -0.14}], "angles_degrees": {"H–Mo–iPrCp": [99], "iPrCp–Mo–iPrCp": [162]}, "centre's_charge_e": {"intrinsic": 0.73, "Bader": 1.23}, "centre's_intrinsic_spin_population": 1.02, "dipole_moment_D": 0.51, "highest_filled_level_eV": -4.64, "orbital_gap_eV": 3.14, "zero_point_energy_kJ_per_mol": 906.4, "entropy_at_298_K_J_per_mol_K": 559, "strongest_harmonic_infrared_bands_[cm⁻¹,km/mol]": [[778, 53], [1347, 52], [3047, 88], [3123, 81], [3127, 126]], "atoms_Å": "Mo 0.000 0.000 0.000; C 0.182 1.876 1.324; C -0.414 0.889 2.151; C -1.702 1.028 2.912; C -2.689 1.969 2.238; C -2.357 -0.310 3.218; C 0.496 -0.196 2.242; C 1.659 0.116 1.480; C 1.463 1.411 0.907; H -0.261 2.821 1.057; H -1.416 1.482 3.871; H -2.975 1.576 1.260; H -2.270 2.966 2.095; H -3.588 2.072 2.848; H -3.256 -0.162 3.819; H -1.694 -0.974 3.775; H -2.639 -0.811 2.290; H 0.337 -1.101 2.806; H 2.545 -0.494 1.398; H 2.174 1.961 0.311; C -1.271 -0.969 -1.707; C -0.287 -1.901 -1.299; C -0.520 -3.295 -0.786; C -1.935 -3.486 -0.261; C 0.497 -3.691 0.276; C 0.983 -1.286 -1.535; C 0.761 0.013 -2.095; C -0.645 0.200 -2.199; H -2.336 -1.118 -1.640; H -0.386 -3.971 -1.641; H -2.129 -2.796 0.564; H -2.070 -4.505 0.105; H -2.684 -3.310 -1.034; H 0.343 -4.726 0.587; H 0.391 -3.048 1.153; H 1.523 -3.601 -0.085; H 1.946 -1.743 -1.373; H 1.522 0.700 -2.429; H -1.151 1.075 -2.576; H -1.627 -0.063 0.401"}}, {"species": "H", "name": "hydrogen atom", "formula": "H", "smiles": "[H]", "spin": "doublet", "⟨S²⟩_in_ωB97M-V": 0.75}], "run_times": ["search over shapes, conformers and spins, with the learned potential OrbMol-v2, 2 runs (40 to 41 atoms): 524 to 530 s each on 4 vCPUs (AMD EPYC).", "PBE0-D3(BJ) relaxations and vibrations, in the DFT code, 2 runs (40 to 41 atoms): 920 to 1,932 s each on 16 vCPUs (AMD EPYC).", "single points in four functionals, with PBE0's charges and bond orders, in the DFT code, 2 runs (40 to 41 atoms): 375 to 604 s each on 16 vCPUs (AMD EPYC).", "PBE0-D3(BJ) relaxations and vibrations, in the DFT code (1 atoms): 4 s on 4 vCPUs (Intel Xeon).", "single points in four functionals, with PBE0's charges and bond orders, in the DFT code (1 atoms): 7 s on 4 vCPUs (Intel Xeon).", "PBE0 single points without and with spin–orbit coupling, in the DFT code, 2 runs (40 to 41 atoms): 26 to 249 s each on 16 vCPUs (AMD EPYC).", "PBE0 single points without and with spin–orbit coupling, in the DFT code (1 atoms): 3 s on 4 vCPUs (AMD EPYC).", "PBE0-D3(BJ) single points of the two unrelaxed fragments, in the DFT code (40 atoms): 16 s on 16 vCPUs (AMD EPYC)."]}